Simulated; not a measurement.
{"formula": "MgCu", "space_group": "Pm-3m", "property": "relaxed structure and formation energy", "method": {"name": "r²SCAN", "program": "dft", "known_error": "On alloys and other crystals with few anions or none in our tests, it missed measured formation enthalpies by 0.05 eV per atom and volumes by 1.5% on average. Its competing phases and elements may have used any of our builds. Put on one zero, their energies agreed within 0.13 meV per atom in nine of ten, but about one magnetic run in fifty ended in another state."}, "notes": ["A learned potential took the relaxation's first steps, and DFT finished it. No distortion of lower symmetry was looked for, except any that an order of spins or orbitals brings, so the crystal may be unstable against one.", "The hull is built from a list of measured and predicted phases of these elements, in the same method. Most of those were relaxed by a learned potential and then loosely by DFT, which in a few left the potential's cell as it was.", "In our tests the cohesive energies of 22 transition metals missed by 0.4 eV per atom on average, and a compound carries its elements' errors in proportion.", "The states at the Fermi level are averaged over about 0.1 eV.", "The formation energy is relative to hcp Mg and fcc Cu.", "The relaxed crystal is itself among the listed phases, one from the Materials Project."], "caution": "Some of these results are doubtful; see the notes after them.", "values": {"formation_energy_eV_per_atom": -0.061, "energy_above_hull_meV_per_atom": 50, "cohesive_energy_eV_per_atom": 2.86, "band_gap_eV": 0.0, "states_at_fermi_level_per_eV_per_atom": 0.28, "unenhanced_sommerfeld_coefficient_mJ_per_K2_per_mol_of_atoms": 0.66, "density_g_per_cm3": 4.81, "volume_Å3_per_atom": 15.18, "magnetic_order": "none", "dimensions_of_bonding": 3, "is_polar": false, "nearest_neighbours_Å": {"Mg–Cu": 2.7}, "neighbours": {"Mg": "8 Cu at 2.70 Å and 6 Mg at 3.12 Å", "Cu": "8 Mg at 2.70 Å and 6 Cu at 3.12 Å"}, "lowest_mixture_of_other_formulas": [{"formula": "MgCu2", "space_group": "Fd-3m", "share_of_atoms": 0.5, "formation_energy_eV_per_atom": -0.126, "structure_is_from": "the Materials Project"}, {"formula": "Mg2Cu", "space_group": "Fddd", "share_of_atoms": 0.5, "formation_energy_eV_per_atom": -0.095, "structure_is_from": "the Materials Project"}], "energy_above_that_mixture_meV_per_atom": 50}, "structure": {"cell": {"a": 3.119}, "sites": [["Mg", "1a", 0, 0, 0], ["Cu", "1b", 0.5, 0.5, 0.5]], "relaxed_in": "r²SCAN", "before_relaxation": {"source": "a calculated one from the Open Quantum Materials Database", "space_group": "Pmma", "cell": {"a": 4.457, "b": 3.09, "c": 4.486}, "sites": [["Mg", "2e", 0.25, 0, 0.2319], ["Cu", "2f", 0.25, 0.5, 0.7215]]}}, "notes_on_the_results": {"notes": ["The crystal's relaxation began in space group Pmma with 4 atoms in the primitive cell, and ended within 0.03 Å of the higher symmetry of space group Pm-3m.", "Learned potentials relaxed some other structures of this formula and put them higher, and DFT didn't calculate them, so one may still be lower. The nearest is in space group P2_1/m, and is estimated to lie about 20 meV per atom higher.", "No lower state came from starting with parallel spins."]}, "run_times": {"relaxation_and_ground_state": ["The learned potential PET-MAD, first guess at the structure, which DFT may not use (4 atoms): 10 s on 4 vCPUs (Intel Xeon).", "r²SCAN single point, 8 runs: from 4 s (2 atoms, 2,048 k-points, light settings) to 7 s (4 atoms, 504 k-points, spin-polarised, light settings) on 4 vCPUs (AMD EPYC), summing to 44 s.", "r²SCAN relaxation, 4 runs: from 6 s (2 atoms, 2,916 k-points, 2 steps) to 22 s (4 atoms, 588 k-points, 12 steps) on 4 vCPUs (AMD EPYC), summing to 45 s.", "r²SCAN relaxation (4 atoms, 3,388 k-points, 9 steps): 14 s on 16 vCPUs (AMD EPYC).", "r²SCAN single point with band energies (2 atoms, 1,458 k-points, bands at 231 k-points): 6 s on 4 vCPUs (AMD EPYC).", "Together these used 11 vCPU-minutes."]}}